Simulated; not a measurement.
{"step": "Rh(acac)3* → Rh(acac)2* + acac*", "covered_by": "Al*, 10 in the cell, or 5.6 a nm²", "abbreviations": {"acac": "acetylacetonate, C5H7O2"}, "face": "Rh(211)", "about": "Part of a network of reactions for the thermal atomic layer deposition of Rh on itself. The slab was cut from the crystal at rev-vdW-DF2's lattice (a = 3.811 Å), and is 8.4 Å thick, with its lowest 50% of atoms held. It has (111) terraces three atoms wide, between (100) steps. In rev-vdW-DF2's tests of this slab with Cl, CO and an adatom, a finer k-mesh than the energies' moved an energy of adsorption by up to 0.02 eV (1.3%), a wider cell (where the site was the same) by 0.006 eV (0.4%), and more held layers by 0.03 eV (1.7%), where the percentages are of those energies' mean size. The clean slab has no moment in rev-vdW-DF2, but r²SCAN+rVV10 has a magnetic state that is 2 meV an atom lower, which isn't used.", "method": "Plane-wave PAW DFT in our DFT code. rev-vdW-DF2 made the structures and vibrations, from starts that learned potentials proposed, and r²SCAN+rVV10, optB88-vdW and RPBE are single points on those structures. optB88-vdW is close kin to rev-vdW-DF2, so their agreement shows little. RPBE has no dispersion, so it binds large fragments too weakly, to the slab and to each other. A star marks what is adsorbed. Energies are electronic, with no zero-point energy unless they say so. PET-MAD ran with D3 dispersion. The slab is Rh120, with its lowest 60 atoms held, in a cell of 1.78 nm² by 30 Å, with a dipole correction. Its k-mesh is 2×2 shifted for structures and 2×2 shifted for energies, which are extrapolated from a Gaussian smearing of 0.2 eV. Each energy had a search for lower electronic states. rev-vdW-DF2's also tested for a magnet, and the other methods have spin only where it found one. In a bond or a structure the slab's atoms are marked (s) and the layer's (l), and z is from the slab's highest atom under the layer alone. Atoms count as bonded within 1.22 times the sum of their covalent radii plus 0.1 Å, and hollows of different stacking aren't told apart. Wavenumbers are with the slab held still, so by the reduced mass the stretch of a bond to one of its atoms is too low, by up to about half where that atom is much the lighter. The layer is held still too, so the stretch of a heavy atom's bond to one of its light atoms can be several times too low. The layer serves as the surface. Its atoms stay near their places in the lowest arrangement found in which all touch the slab, and none of the slab's moves by over about 1.8 Å. Each energy is taken against that layer alone. Whatever the equation names is added to the whole layer. Whether such a layer would form, or last at a process's temperature, isn't tested here. Each reactant and product is at its lowest found, in a cell of its own with the whole layer. But Rh(acac)3* was sought by landing the free molecule, so a lower form may lie behind a barrier. A path may pass through such a form, and the values still count from the given one.", "the_layer_alone_in_rev-vdW-DF2": {"copies_by_their_bonds": {"Al to 5 Rh": 10}, "contacts_of_bonding_length_between_copies": {"Al–Al": 10}}, "search": "The learned potential PET-MAD began 32 scans, and refined the lowest. DFT tried 1 of its lowest paths, and a lower one may exist. Moves between sites are taken to be faster than the step.", "known_errors": ["Against 15 barriers of small molecules on Ru, Rh, Ir and NiAl, derived from measurements (three are those of functionals that match molecular beams, one of them RPBE), the mean absolute error was 0.41 eV (46% of the mean size) in rev-vdW-DF2, 0.50 (55%) in r²SCAN+rVV10, 0.35 (39%) in optB88-vdW and 0.16 (18%) in RPBE. On average rev-vdW-DF2 put the 7 from the gas 0.56 eV (77%) too low, the 5 splittings on the surface 0.29 eV (31%) too low and the 3 recombinations 0.28 eV (22%) too high. In rev-vdW-DF2, 29 differences between them of over 0.2 eV (0.87 on average) were 58% off, and 86% had the right sign. So rev-vdW-DF2 missed our pass mark (0.2 eV and 25%, with differences under 50% off and 85% right in sign). RPBE met it. Trends between faces are barely tested. No measured case had a halogen, a precursor or a large ligand, or was on Mo or a silicide.", "In all 26 whole reactions that were checked against tabulated enthalpies (of metal halides, carbonyls and RuO₄), all four methods put the way from the gaseous precursor to the film too far uphill, by a mean 1.6 to 1.9 eV a molecule (47% to 57% of the mean size). Their spread doesn't show this error, and how it's shared among the steps is unknown.", "That check is of clean faces. Among spectators only two values were checked, water's binding among O on Ru and CO's barrier to burning among O on Rh (with 0.44 of a layer, against the measured 0.5), and the mean absolute error was 0.18 eV (20% of the mean size) in rev-vdW-DF2, 0.33 (37%) in r²SCAN+rVV10, 0.18 (21%) in optB88-vdW and 0.27 (30%) in RPBE. These are too few for a pass.", "A lower arrangement may exist. A fragment that is no step's reactant has seldom had such a start.", "Of 161 random states and tops on covered faces, a search twice as long from another seed found one lower by over 0.1 eV for 29 (18%), by 1.12 eV at most, and only a higher one for 25. It found one for 1 of the 2 that had none.", "In 14 random cases with no spin in the narrower cells, VASP's r²SCAN+rVV10 gave the saddles' heights over their two ends within 0.008 eV of this program's on average (1.0% of their mean size), and 0.04 eV at worst."], "outcome": "On the lowest proposed path DFT couldn't converge this step's saddle, so the barrier is only an estimate, which may be too high or too low. The top is no stationary point: DFT relaxed it with its reacting coordinates held where PET-MAD's path was highest, and with springs on any other bond within the adsorbate that was about to part. ", "top_above_the_reactants_eV": {"clean": {"rev-vdW-DF2": 1.03, "r²SCAN+rVV10": 0.88, "optB88-vdW": 1.08, "RPBE": 2.02}}, "top_above_the_free_molecule_eV": {"clean": {"rev-vdW-DF2": -1.8, "r²SCAN+rVV10": -2.61, "optB88-vdW": -1.9, "RPBE": 2.05}}, "in_rev-vdW-DF2": {"apart": {"Rh(acac)3*": "C to 1 Rh (×2); O to 1 Al (×2); C to 3 Rh; H to 1 Rh"}, "at_the_top": {"bonds_to_the_slab_Å": {"Rh1–Al(l)": [2.94], "C6–Rh(s)": [2.12], "O7–Al(l)": [1.88, 2.03], "C8–Rh(s)": [2.21], "O15–Al(l)": [1.9], "C34–Rh(s)": [2.12], "O35–Al(l)": [1.85], "C36–Rh(s)": [2.18]}, "own_bonds_Å": {"C2–C6": 1.52, "Rh1–O7": 2.26, "C6–O7": 1.51, "C6–C8": 1.5, "C8–C10": 1.43, "C10–C11": 1.5, "C10–O15": 1.29, "C16–C20": 1.51, "Rh1–O21": 1.99, "C20–O21": 1.29, "C20–C22": 1.4, "C22–C24": 1.41, "C24–C25": 1.51, "Rh1–O29": 2.0, "C24–O29": 1.28, "C30–C34": 1.52, "Rh1–O35": 2.07, "C34–O35": 1.43, "C34–C36": 1.49, "C36–C38": 1.45, "C38–C39": 1.51, "Rh1–O43": 2.13, "C38–O43": 1.27}, "bader_charge_e": -2.16, "bader_charges_e": {"Rh1": 1.07, "C2": 0.02, "C6": 0.24, "O7": -1.31, "C8": -0.1, "C10": 0.72, "C11": 0.01, "O15": -1.28, "C16": 0.02, "C20": 0.73, "O21": -1.05, "C22": -0.06, "C24": 0.74, "C25": 0.02, "O29": -1.07, "C30": 0.03, "C34": 0.37, "O35": -1.23, "C36": -0.12, "C38": 0.78, "C39": 0.0, "O43": -1.08}, "work_function_eV": {"the_layer_alone": 4.77, "with_it": 3.79}, "moment_of_the_cell_μB": 0.81, "wavenumbers_cm-1": "17 37 49 60 74 78 83 91 92 99 101 113 124 145 152 166 170 178 183 192 197 214 225 226 240 243 246 253 257 265 271 301 311 315 367 390 418 423 451 451 464 476 498 523 528 532 581 588 603 618 637 650 668 675 694 772 801 804 829 891 894 928 935 939 954 982 984 998 1001 1003 1007 1007 1011 1016 1017 1034 1050 1134 1145 1175 1187 1195 1256 1331 1337 1340 1342 1344 1348 1349 1370 1383 1390 1392 1395 1406 1408 1410 1410 1416 1422 1423 1425 1432 1447 1459 1506 1519 2889 2902 2912 2920 2949 2954 2955 2955 2975 2979 2986 2991 3006 3008 3009 3020 3020 3040 3050 3050 3108"}}, "notes": ["Rh(acac)3* is taken as it lands from the gas, with no full bond from its Rh to the slab. A form with one may be much lower, and may be the one in which it lands on another face.", "On the clean face, the reactants are still whole on both sides of the saddle, so it only changes how they're bound.", "In RPBE the reactant lies above the free molecule at this structure, so barriers and rates from that state mean little there."], "doubts": ["Some of these results are doubtful; see the notes after them."], "notes_on_the_results": {"doubts": ["The top has a moment, but r²SCAN+rVV10 would make the whole slab a magnet. So that method ran without spin, and its energy includes rev-vdW-DF2's change with spin, of -0.09 eV."]}, "run_times": ["a search for a fragment's layers with the learned potential PET-MAD (160 atoms): 5,094 s on 16 vCPUs (Intel Xeon).", "anneals by molecular dynamics, and relaxations with a learned potential, and not DFT (130 atoms): 38 s on one shared H100.", "relaxations with a learned potential, and not DFT (130 atoms): 1 s on one shared H100.", "rev-vdW-DF2 relaxation of a slab in our DFT code, 4 runs (130 atoms): 169 to 323 s each on 16 vCPUs (AMD EPYC, Intel Xeon).", "rev-vdW-DF2 single point on a slab in our DFT code, with a search for lower electronic states, 5 runs (130 to 173 atoms): 131 to 2,968 s each on 16 vCPUs (AMD EPYC, Intel Xeon).", "a search for a fragment's poses with the learned potential PET-MAD (173 atoms): 3,372 s on 16 vCPUs (Intel Xeon).", "a search for a step's saddles with the learned potential PET-MAD (173 atoms): 4,336 s on 16 vCPUs (AMD EPYC).", "a run of our DFT code that needed more memory (173 atoms): 8,415 s on 16 vCPUs (Intel Xeon).", "rev-vdW-DF2 search for a saddle and its ends in our DFT code, with the learned potential PET-MAD choosing the steps (173 atoms): 16,343 s on 32 vCPUs (Intel Xeon).", "r²SCAN+rVV10 single point on a slab in our DFT code, with a search for lower electronic states, 2 runs (130 to 173 atoms): 405 to 455 s each on 16 vCPUs (AMD EPYC, Intel Xeon).", "optB88-vdW single point on a slab in our DFT code, with a search for lower electronic states, 2 runs (130 to 173 atoms): 137 to 465 s each on 16 vCPUs (AMD EPYC, Intel Xeon).", "RPBE single point on a slab in our DFT code, with a search for lower electronic states, 2 runs (130 to 173 atoms): 109 to 614 s each on 16 vCPUs (Intel Xeon).", "rev-vdW-DF2 force constants of an adsorbate by finite differences in our DFT code, 8 runs (173 atoms): 3,003 to 10,303 s each on 16 vCPUs (AMD EPYC, Intel Xeon)."]}